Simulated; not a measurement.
{"formula": "In2Te3", "space_group": "Imm2", "property": "the electronic and static permittivities, Born charges and optical vibrations at Γ", "method": {"name": "the dielectric response, starting from the crystal as relaxed in PBE", "program": "our DFT code", "as_run": ["Our DFT code calculated the response to a field and the vibrations at Γ by perturbation theory in PBE, for the relaxed crystal. The k-mesh may be coarse for the vibrations. It wasn't refined further, since a small error in their forces would change the static permittivity by under 4%."], "in_general": "Perturbation theory gives the electronic permittivity and, except in most magnets, the Born charges. Where it can't take the ground state's functional, another stands in. Harmonic vibrations give the ions' part. Against measurements, r²SCAN's electronic permittivity was typically 5% off (HSE06's 2%), at worst 31% high or 66% low, and the top frequency 3%. Across 120 crystals, r²SCAN's static permittivity was typically 4% off below 20, and 21% above. Our DFT code gives the electrons' response and force constants. A repeat uses VASP. Our own scripts take slopes where runs give only forces or Berry phases, impose symmetry and sum rules, find the modes, and apply Gonze and Lee's formulas.", "caveats": ["In our tests r²SCAN's ε∞ was 7% above measurement in GaAs, but 29% in Cu₂O, whose band edge has d states.", "The real crystal is zinc blende with a third of its In sites empty, at random or in a large superstructure. This is a small ordered model of it, in Imm2."]}, "notes": ["Our DFT code calculated the response to a field and the vibrations at Γ by perturbation theory in PBE, for the relaxed crystal. The k-mesh may be coarse for the vibrations. It wasn't refined further, since a small error in their forces would change the static permittivity by under 4%."], "caution": "Some of these results are doubtful; see the notes after them.", "structure": {"cell": {"a": 4.461, "b": 13.413, "c": 6.389}, "sites": [["In", "4d", 0, 0.1604, 0], ["Te", "2a", 0, 0, 0.2728], ["Te", "4d", 0, 0.3488, 0.212]], "relaxed_in": "PBE", "starting_structure": "a calculated one from the Materials Project"}, "values": {"electronic_permittivity": null, "static_permittivity": null, "refractive_index": null, "birefringence": null, "lowest_optical_vibration_at_Γ_in_cm⁻¹": null, "highest_vibration_at_Γ_without_the_longitudinal_shift_in_cm⁻¹": null, "highest_vibration_at_Γ_with_the_longitudinal_shift_in_cm⁻¹": null}, "notes_on_the_results": {"notes": ["This tool's values are printed only as calculated, and are too unsure to count as results. In PBE the least direct gap is only 0.17 eV, which is under the limit that we set for relying on the response to a field.", "Electronic permittivity ε∞, with the ions held: 12.46 along a, 10.45 along b and 10.75 along c, with a mean of 11.22. Well below the gap and above the vibrations, the mean gives a refractive index of 3.349, and the birefringence is 0.298. In PBE, whose gaps are usually too narrow, the least direct gap is only 0.17 eV, so the index and the figures that follow from it may be too large. In our tests r²SCAN's ε∞ was 7% above measurement in GaAs, but 29% in Cu₂O, whose band edge has d states.", "Born charges in e, as means over directions: In +2.83, Te1 −1.68 (principal values −2.62, −1.87 and −0.55), Te2 −1.99 (principal values −2.66, −2.51 and −0.80). For a shift and a field along c they are +2.70, −1.87 and −1.76.", "Static permittivity, with the ions free and the cell held: 18.5 along a, 13.0 along b and 13.6 along c, with a mean of 15.0. Of the 3.83 that the ions add to the mean, 1.38 comes from the vibration at 127 cm⁻¹ (kinetic energy 52% In and 48% Te), 0.64 from that at 149 cm⁻¹ (52% Te and 48% In) and 0.63 from that at 23 cm⁻¹ (89% Te and 11% In). The polar vibrations' mean frequency, weighted by what each adds and taken over inverse squares, is 53 cm⁻¹.", "Optical vibrations at Γ, without the longitudinal shift, in cm⁻¹: 23*, 45, 58*, 69*, 87*, 121*, 127*, 128, 149*, 151*, 169*, 174*. Those marked * are infrared-active. The lowest one's kinetic energy is 89% Te and 11% In, and the highest one's 62% In and 38% Te. With the field that a long polar wave brings, the highest frequency in any direction is 183 cm⁻¹, and that vibration's kinetic energy is 57% In and 43% Te."], "on_the_method": {"caveats": ["This tool's values are printed only as calculated, and are too unsure to count as results.", "In PBE, whose gaps are usually too narrow, the least direct gap is only 0.17 eV, so the index and the figures that follow from it may be too large."]}}, "run_times": {"this_calculation": ["Our DFT code, PBE DFPT Γ-point phonons, permittivity and Born charges with their ground state (5 atoms, 192 k-points, 7,752-point non-uniform k-mesh for the field's response in a reduced basis): 16 min on 32 vCPUs (AMD EPYC).", "Our DFT code, PBE DFPT permittivity and Born charges with their ground state (5 atoms, 960 k-points, 4,928-point non-uniform k-mesh for the field's response in a reduced basis): 5.1 min on 32 vCPUs (AMD EPYC).", "Together these used 11 vCPU-hours."]}}